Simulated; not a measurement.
{"formula": "Rb2Er2PaS6", "space_group": "C2/m", "property": "band gap", "method": {"name": "HSE06, without phonons or spin–orbit coupling", "program": "our DFT code", "known_error": "We have no test on such magnets, and in our tests on four magnetic dioxides of actinides HSE06 missed the measured gap by 0.3 eV on average."}, "notes": ["The least direct gap is taken within one spin.", "Real 4f levels can lie within the gap, and absorb light below it.", "HSE06 with spin–orbit coupling isn't set up here for magnets.", "Spin–orbit coupling, which is left out, splits a partly filled f shell, and may change this gap markedly.", "Coordinates of k are in the reciprocal axes of the conventional cell.", "The remaining notes are on the crystal's structure and ground state.", "Few compounds of Pa have been made, so a missing competing phase is likelier than usual.", "Er is calculated as trivalent, with its 4f electrons held in the core, so their moment and levels are left out. Its PAW file is pslibrary's, regenerated with an added f projector that was set by agreement with VASP.", "A partly filled 5f shell has several states in r²SCAN, and a calculation can end in one that is up to 0.1 eV per atom above the lowest, with another gap and another ranking of the magnetic orders.", "r²SCAN puts the filled 5f levels of protactinium too high and the empty ones too low, so the real gap may be much wider than r²SCAN's.", "The ground state's values with spin–orbit coupling are our DFT code's without it, plus the changes that VASP finds in r²SCAN, since our DFT code can't add it with our PAW files that hold 4f electrons in the core.", "r²SCAN+rVV10 can choose the wrong magnetic order, or give one to a crystal that really has none."], "caution": "The crystal's structure or ground state is in some doubt; see the notes after the results.", "structure": {"cell": {"a": 6.905, "b": 11.979, "c": 8.09, "beta": 106.65}, "sites": [["Rb", "4g", 0, 0.1676, 0], ["Er", "4h", 0, 0.3337, 0.5], ["Pa", "2c", 0, 0, 0.5], ["S", "4i", 0.2712, 0, 0.311], ["S", "8j", 0.2299, 0.168, 0.6886]], "relaxed_in": "r²SCAN+rVV10", "starting_structure": "a calculated one from the Alexandria database"}, "values": {"band_gap_eV": 1.99, "gap_type": "indirect, but nearly direct", "valence_top_at": "zone-boundary point k = (0, 1, 0)", "conduction_bottom_at": "zone-boundary point k = (0.5, 0.5, −0.5)", "least_direct_gap_eV": 2.0, "least_direct_gap_at": "zone-boundary point k = (0.5, 0.5, −0.5)", "band_gap_with_spin_orbit_eV": null}, "ground_state": {"method": "r²SCAN+rVV10", "program": "our DFT code", "energy_above_hull_meV_per_atom": 11, "band_gap_eV": 0.68, "band_gap_with_spin_orbit_eV": 0.6, "magnetic_order_without_4f_moments": "ferromagnetic", "kind_of_order_is_decided_in_this_method": false}, "notes_on_the_results": {"notes": ["Both edges belong to the majority spin.", "The remaining notes are on the crystal's structure and ground state.", "The ground state's moments on protactinium are the spins alone, without the orbital moments that spin–orbit coupling brings. The real moments on protactinium, and their order, may be quite different, or they may vanish.", "The magnetic order is undecided, since the lowest states are too close to rank with confidence."]}, "run_times": {"this_property": ["Our DFT code, HSE06 single point with band energies, 2 runs (11 atoms, 3×3×3 k-mesh, bands at 5 k-points, spin-polarised): 4.1 to 4.4 min each on 16 vCPUs (Intel Xeon).", "Our DFT code, PBEsol+U single point, 2 runs (11 atoms, 12 k-points, spin-polarised): 18 s to 3.2 min each on 4 vCPUs (Intel Xeon).", "Our DFT code, PBEsol+U search for the lowest filling of the orbitals (11 atoms, 12 k-points, spin-polarised, light settings): 26 s on 4 vCPUs (Intel Xeon).", "Together these used 2.5 vCPU-hours."]}}